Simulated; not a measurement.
{"formula": "K3PrTb2Te6", "space_group": "C2/m", "property": "effective masses", "method": {"name": "r²SCAN+rVV10 without spin–orbit coupling or phonons, as the bare bands' conductivity masses, averaged over each edge's carriers at 300 K", "program": "Our DFT code and BoltzTraP2 26.3.1", "known_error": "We have no test with 4f electrons in the core, and in our tests against HSE06 with spin–orbit coupling, r²SCAN's mean masses were 8% off for the electrons of 12 semiconductors and 13% off for the holes of nine, which were mostly too light."}, "notes": ["A carrier's mass is the harmonic mean over directions.", "The distance to the next band is the least at one k-point, among the states within 0.1 eV of the edge.", "Spin–orbit coupling on its heavy atoms can change the masses markedly.", "Real 4f levels, which are left out, can lie within the gap, and then take the place of a band edge.", "Coordinates of k are in the reciprocal axes of the conventional cell.", "The remaining notes are on the crystal's structure and ground state.", "Pr and Tb are calculated as trivalent, with their 4f electrons held in the core, so those moments and levels are left out. Their PAW files are pslibrary's, regenerated with an added f projector that was set by agreement with VASP.", "The gap in r²SCAN+rVV10 is typically 20 to 30% too narrow, by our tests.", "With spin–orbit coupling a gap in r²SCAN+rVV10 is usually too narrow, so it needn't be nearer the real one than the gap without.", "The ground state's values with spin–orbit coupling are our DFT code's without it, plus the changes that VASP finds in r²SCAN, since our DFT code can't add it with our PAW files that hold 4f electrons in the core."], "caution": "The crystal's structure or ground state is in some doubt; see the notes after the results.", "values": {"electron_mass_mₑ": 0.48, "electron_masses_by_direction_mₑ": {"along b": 0.41, "along a": 0.42, "normal to the ab plane": 0.72}, "electron_density_of_states_mass_mₑ": 1.3, "effective_density_of_conduction_states_at_300_K_per_cm3": 3.8e+19, "conduction_bottom_at": "zone-boundary point k = (0, 1, 0)", "distance_to_the_next_conduction_band_eV": 0.23, "hole_mass_mₑ": 0.53, "hole_masses_by_direction_mₑ": {"along b": 0.39, "along a": 0.39, "normal to the ab plane": 2.1}, "hole_density_of_states_mass_mₑ": 0.99, "effective_density_of_valence_states_at_300_K_per_cm3": 2.5e+19, "valence_top_at": "Γ", "distance_to_the_next_valence_band_eV": 0.0}, "structure": {"cell": {"a": 7.826, "b": 13.556, "c": 8.517, "beta": 107.85}, "sites": [["K", "2a", 0, 0, 0], ["K", "4g", 0, 0.3361, 0], ["Pr", "2d", 0, 0.5, 0.5], ["Tb", "4h", 0, 0.1671, 0.5], ["Te", "4i", 0.2295, 0, 0.7141], ["Te", "8j", 0.2427, 0.3291, 0.7152]], "relaxed_in": "r²SCAN+rVV10", "starting_structure": "a calculated one from the Alexandria database"}, "ground_state": {"method": "r²SCAN+rVV10", "program": "our DFT code", "energy_above_hull_meV_per_atom": 2, "magnetic_order_without_4f_moments": "none"}, "notes_on_the_results": {"notes": ["Two bands meet at the valence top, to within 5 meV.", "The remaining notes are on the crystal's structure and ground state.", "The ground state's band edges weren't searched for again with spin–orbit coupling, so its gap with that may be too wide."]}, "run_times": {"this_property": ["Our DFT code, r²SCAN+rVV10 single point with band energies, 6 runs (12 atoms, 3×3×3 k-mesh): from 16 s (bands at 261 k-points) to 60 s (bands at 320 k-points) on 16 vCPUs, summing to 3.5 min.", "BoltzTraP2, band interpolation and Boltzmann transport (12 atoms, 6 bands, 732 irreducible k-points): 26 s on 4 vCPUs (Intel Xeon).", "Together these used 58 vCPU-minutes."]}}